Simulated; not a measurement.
{"formula": "ScPSe2S2", "space_group": "P-1", "property": "effective masses", "method": {"name": "r²SCAN+rVV10 without spin–orbit coupling or phonons, as the bare bands' conductivity masses, averaged over each edge's carriers at 300 K", "program": "The DFT code and BoltzTraP2 26.3.1", "known_error": "In our tests against HSE06 with spin–orbit coupling, r²SCAN's mean masses were 8% off for the electrons of 12 semiconductors and 13% off for the holes of nine, which were mostly too light."}, "notes": ["A carrier's mass is the harmonic mean over directions.", "The distance to the next band is the least at one k-point, among the states within 0.1 eV of the edge.", "Coordinates of k are in the reciprocal axes of the conventional cell.", "The remaining notes are on the crystal's structure and ground state.", "The gap in r²SCAN+rVV10 is typically 20 to 30% too narrow, by our tests."], "structure": {"cell": {"a": 6.315, "b": 6.534, "c": 6.83, "alpha": 87.11, "beta": 87.93, "gamma": 82.98}, "sites": [["Sc", "2i", 0.199, 0.203, 0.0612], ["P", "2i", 0.3037, 0.7568, 0.8074], ["Se", "2i", 0.3979, 0.7787, 0.1143], ["Se", "2i", 0.412, 0.2663, 0.3808], ["S", "2i", 0.0861, 0.0143, 0.7511], ["S", "2i", 0.1104, 0.5284, 0.7819]], "relaxed_in": "r²SCAN+rVV10", "starting_structure": "a calculated one from the Open Quantum Materials Database"}, "values": {"electron_mass_mₑ": 0.99, "electron_masses_by_direction_mₑ": {"at 21° from a": 0.59, "at 22° from b": 1.1, "at 22° from [1−11]": 2.7}, "electron_mass_within_layers_mₑ": 0.82, "electron_density_of_states_mass_mₑ": 1.7, "effective_density_of_conduction_states_at_300_K_per_cm3": 5.6e+19, "conduction_bottom_at": "near k = (0.08, 0.03, 0.3)", "distance_to_the_next_conduction_band_eV": 0.53, "hole_mass_mₑ": 1.3, "hole_masses_by_direction_mₑ": {"at 14° from the normal to the ac plane": 0.54, "at 20° from [101]": 4.0, "at 23° from the normal to the bc plane": 6.2}, "hole_mass_within_layers_mₑ": 1.1, "hole_density_of_states_mass_mₑ": 2.9, "effective_density_of_valence_states_at_300_K_per_cm3": 1.2e+20, "valence_top_at": "near k = (−0.48, 0.04, 0.13)", "distance_to_the_next_valence_band_eV": 0.33}, "ground_state": {"method": "r²SCAN+rVV10", "program": "dft", "energy_above_hull_meV_per_atom": 6, "magnetic_order": "none"}, "run_times": {"this_property": ["r²SCAN+rVV10 single point with band energies, 5 runs (12 atoms, 36 k-points): from 7 s (bands at 252 k-points) to 16 s (bands at 320 k-points) on 16 vCPUs (AMD EPYC), summing to 56 s.", "r²SCAN+rVV10 single point with band energies (12 atoms, 36 k-points, bands at 2 k-points): 9 s on 4 vCPUs (AMD EPYC).", "BoltzTraP2, band interpolation and Boltzmann transport (12 atoms, 4 bands, 588 irreducible k-points): 6 s on 4 vCPUs (Intel Xeon).", "Together these used 16 vCPU-minutes."]}}